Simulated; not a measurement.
{"material": "amorphous TiO₂", "defect": "Ir in place of Ti", "method": "These results are calculated by density functional theory, in the hybrid HSE06 unless a key names another functional. The film is modelled by 6 periodic cells, with no surface, which were chosen from 8 for a low energy and a wide gap. First the learned potential PET-MAD-S 1.6 quenched them from the melt at about 50 K/ps, with springs to keep hot anions from pairing. r²SCAN then aged each by keeping whichever of over 100 local disturbances lowered it, and r²SCAN+rVV10 relaxed it to zero stress. Plain r²SCAN then relaxed its atoms once more. Each site is a random Ti atom of a cell. The film only relaxes about the defect, and isn't melted or annealed with it, so an impurity that was there during growth may be bonded otherwise. Our plane-wave PAW DFT code relaxed each charge at fixed volume and spin, first in r²SCAN (500 eV) from distorted starts and from the neighbouring charges' structures, and then in HSE06 (450 eV) from the best of those, at Γ. Spin–orbit coupling and zero-point motion are left out. Charged cells have Kumagai and Oba's correction, and vertical levels that of Gake et al., both in our own code, with the film's dielectric constants from perturbation theory in r²SCAN, at Γ in one to three of its cells.", "known_error": "In our tests, mostly on vacancies, H and main-group guests in oxides and nitrides, a site's thermodynamic level in HSE06 moved by 0.05 eV in VASP at the same structures (root mean square), by 0.2 in a cell four times as large, and by 0.2 with 60% more starts, which moved a mean of six sites by 0.1. Most hardly moved, and a few by 1 eV or more. Those starts moved HSE06's vertical levels by 0.4 eV, and formation energies in both HSE06 and r²SCAN by 0.2, apart from two sites in Si₃N₄. Where we compared them, HSE06's gaps of such cells lay from about 1.5 eV under measured ones (SiO₂ and AlN) to about 1 over (Nb₂O₅), so whether a level near an edge is in a real film's gap isn't settled.", "check_against_measurements": "In HSE06, eleven vertical levels in amorphous oxides were 0.9 eV from measured absorption, photoemission and detrapping energies (root mean square), which misses our bar of 0.6, though an absorption also has the attraction that these leave out. The error in a change was 1.2 eV, against 2.1 for predicting none. HSE06's thermodynamic levels in two silicate glasses failed against redox potentials in melts: under 80% of pairs were in order, and changes were worse than predicting none. A melt compensates each charge and these cells don't, and the errors follow the defect's charge, by about 1 eV for each unit.", "definitions": "A level is the Fermi level at which two relaxed charges are equal in energy, whatever barrier lies between them. A vertical level keeps the atoms of its first charge, and has no attraction between electron and hole. Each method's edges are its own highest filled and lowest empty levels of the same cell with nothing added. They can be tail states, and they and the film's own traps can lie on the miscoordinated atoms that a fast quench leaves. U is the level at which a charge gains an electron less that at which it loses one. It is given only at sites where every carrier is on or beside the defect, and the spin on the Ir changes in both steps with no bond between anions made or broken, so its mean needn't be the difference of the mean levels. A carrier counts as spread if under about half of it lies in a sphere of 15 atoms' volume. So small a cell can't hold a shallow, hydrogen-like state. A state with no unpaired electron is spin-restricted. Each method has its own state of each charge, which is the lowest that it found, except that one with a spread carrier has to be 0.7 eV lower to count, and one with a carrier trapped elsewhere 0.5 eV. Charges that weren't tried can be lower, as the film itself can trap further carriers. A bond is any contact within 0.45 Å of the covalent radii's sum that no third atom bridges at over 80°. Formation energies have the Fermi level at the method's own valence edge, and exchange atoms with fcc Ir and ω-Ti. They leave out what the glass itself gained, where undoing the defect shows a gain. If the Ir held all the change, its formal valence would be the charge plus 4. An atom's spin or share is that in its Voronoi cell.", "charges_tried": ["+1", "0", "−1", "−2", "−3"], "site": "1 of 6", "place_angstrom": [0.65, 8.61, 9.5], "bonds_of_the_Ti_that_was_there_in_r2scan": "O at 1.82, O at 1.97, O at 2.02, O at 2.04, O at 2.05, O at 2.20, O at 2.36 Å", "the_host_cells_atoms_by_number_of_bonds_in_r2scan": {"O": {"2": 14, "3": 55, "4": 3}, "Ti": {"4": 1, "5": 11, "6": 22, "7": 2}}, "structure_before_relaxing_made_from_the_r2scan_host": {"lattice_angstrom": [[10.664, 0.099, 0.021], [0.099, 10.546, 0.112], [0.021, 0.118, 11.075]], "positions_angstrom": {"O1": [8.8, 3.4, 10.56], "O2": [9.72, 7.33, 10.16], "O3": [4.75, 6.49, 8.78], "O4": [3.1, 1.81, 10.62], "O5": [5.94, 9.86, 2.09], "O6": [5.13, 2.06, 8.07], "O7": [6.82, 10.5, 8.27], "O8": [3.29, 4.92, 2.75], "O9": [7.16, 10.32, 5.16], "O10": [10.29, 5.09, 1.02], "O11": [1.79, 2.48, 8.04], "O12": [2.86, 7.14, 7.31], "O13": [4.77, 0.85, 5.67], "O14": [10.26, 10.37, 5.11], "O15": [7.7, 7.9, 4.35], "O16": [4.46, 7.49, 2.28], "O17": [3.17, 9.18, 0.49], "O18": [6.52, 1.99, 11.0], "O19": [8.03, 10.03, 11.21], "O20": [10.56, 7.24, 7.83], "O21": [1.97, 7.42, 9.89], "O22": [2.68, 9.36, 2.98], "O23": [3.44, 0.05, 8.22], "O24": [3.84, 6.53, 4.94], "O25": [1.55, 10.35, 9.68], "O26": [4.18, 1.03, 3.21], "O27": [5.15, 9.0, 4.48], "O28": [8.65, 10.0, 3.05], "O29": [1.54, 6.83, 1.8], "O30": [9.84, 3.79, 7.91], "O31": [1.67, 1.27, 3.7], "O32": [7.6, 3.96, 4.65], "O33": [9.68, 2.14, 3.57], "O34": [9.09, 7.87, 1.73], "O35": [2.23, 4.7, 11.14], "O36": [9.08, 6.11, 3.54], "O37": [8.79, 5.57, 6.03], "O38": [9.51, 9.46, 8.94], "O39": [1.17, 9.17, 7.6], "O40": [0.3, 9.16, 2.86], "O41": [4.83, 3.27, 4.34], "O42": [8.1, 3.45, 1.87], "O43": [4.47, 4.78, 6.66], "O44": [0.3, 9.07, 0.34], "O45": [8.47, 1.62, 6.17], "O46": [6.2, 7.94, 11.08], "O47": [2.41, 3.32, 5.16], "O48": [3.74, 4.14, 9.2], "O49": [6.92, 1.63, 3.42], "O50": [5.19, 10.28, 10.47], "O51": [0.47, 2.68, 10.43], "O52": [5.61, 3.86, 1.54], "O53": [7.49, 5.64, 0.33], "O54": [6.21, 4.44, 9.73], "O55": [10.56, 7.53, 4.98], "O56": [2.18, 8.62, 5.2], "O57": [6.32, 6.72, 5.97], "O58": [9.71, 1.13, 1.04], "O59": [5.24, 8.75, 7.02], "O60": [1.5, 4.92, 8.7], "O61": [6.12, 5.5, 3.34], "O62": [4.41, 6.05, 11.19], "O63": [0.78, 4.79, 3.56], "O64": [0.85, 3.05, 1.94], "O65": [8.29, 8.88, 6.92], "O66": [8.31, 1.38, 9.09], "O67": [10.45, 3.67, 5.52], "O68": [1.2, 5.61, 6.14], "O69": [10.38, 1.09, 7.86], "O70": [7.39, 6.85, 8.74], "O71": [2.15, 0.57, 5.9], "O72": [7.06, 3.81, 7.34], "Ti73": [9.82, 2.92, 1.1], "Ti74": [3.1, 5.91, 9.79], "Ti75": [6.64, 3.42, 3.13], "Ti76": [5.33, 3.8, 8.12], "Ti77": [3.32, 10.65, 10.24], "Ti78": [4.73, 5.55, 1.94], "Ti79": [8.93, 7.76, 8.34], "Ti80": [7.44, 5.97, 4.61], "Ti81": [0.98, 4.05, 7.27], "Ti82": [3.41, 1.68, 4.71], "Ti83": [3.72, 8.1, 3.95], "Ti84": [9.38, 8.11, 3.58], "Ti85": [5.81, 10.7, 3.7], "Ti86": [1.64, 8.59, 1.57], "Ti87": [0.62, 2.85, 3.87], "Ti88": [4.6, 6.89, 6.95], "Ti89": [1.29, 10.05, 4.34], "Ti90": [9.83, 2.5, 9.2], "Ti91": [6.24, 6.41, 10.04], "Ti92": [1.54, 0.41, 7.6], "Ti93": [1.39, 4.95, 1.73], "Ti94": [1.28, 7.54, 6.52], "Ti95": [9.12, 6.42, 0.58], "Ti96": [3.77, 4.58, 4.9], "Ti97": [5.05, 0.29, 7.38], "Ti98": [10.35, 5.62, 4.93], "Ti99": [9.4, 9.91, 1.3], "Ti100": [5.06, 8.83, 0.93], "Ti101": [8.68, 0.77, 4.37], "Ti102": [2.23, 3.2, 9.84], "Ti103": [8.46, 3.6, 6.33], "Ti104": [6.75, 8.65, 5.86], "Ti105": [7.0, 3.58, 0.18], "Ti106": [6.84, 0.49, 10.09], "Ti107": [8.76, 10.77, 7.73], "Ir108": [0.65, 8.61, 9.5]}}, "gap_in_hse06_ev": 4.27, "gap_in_r2scan_ev": 3.01, "levels": [{"charges": "+1/0", "above_valence_edge_in_hse06_ev": 1.85, "below_conduction_edge_in_hse06_ev": 2.41, "above_valence_edge_in_r2scan_ev": 1.25}, {"charges": "0/−1", "above_valence_edge_in_hse06_ev": 2.23, "below_conduction_edge_in_hse06_ev": 2.04, "above_valence_edge_in_r2scan_ev": 1.59}, {"charges": "−1/−2", "above_valence_edge_in_hse06_ev": 3.52, "below_conduction_edge_in_hse06_ev": 0.75, "above_valence_edge_in_r2scan_ev": 3.4, "notes_on_hse06": ["Here a carrier lies mainly on the film's atoms beyond the defect's first neighbours at charge −2, in a trap that the film has anyway or that the defect made."]}, {"charges": "−2/−3", "above_valence_edge_in_hse06_ev": 3.9, "below_conduction_edge_in_hse06_ev": 0.37, "above_valence_edge_in_r2scan_ev": 2.84, "notes_on_hse06": ["Here a carrier lies mainly on the film's atoms beyond the defect's first neighbours at charge −2 and −3, in a trap that the film has anyway or that the defect made."]}], "vertical_levels": [{"from_charge": "+1", "to_charge": "0", "above_valence_edge_in_hse06_ev": 2.86, "below_conduction_edge_in_hse06_ev": 1.41}, {"from_charge": "0", "to_charge": "+1", "above_valence_edge_in_hse06_ev": 0.92, "below_conduction_edge_in_hse06_ev": 3.35}, {"from_charge": "0", "to_charge": "−1", "above_valence_edge_in_hse06_ev": 2.93, "below_conduction_edge_in_hse06_ev": 1.34}, {"from_charge": "−1", "to_charge": "0", "above_valence_edge_in_hse06_ev": 1.54, "below_conduction_edge_in_hse06_ev": 2.73}], "u_by_charge_in_hse06_ev": {"0": 0.37}, "states_in_hse06": [{"charge": "+1", "unpaired_electrons": 2, "carriers": "on or beside the defect", "lowest_of_the_charges_tried_at_fermi_levels": "below 1.85 eV", "formation_energy_in_r2scan_ev": 7.1, "correction_included_in_hse06_ev": 0.13, "bonds_of_the_added_Ir": "O at 1.80, O at 1.96, O at 1.97, O at 1.99, O at 2.01, O at 2.02 Å", "atoms_with_most_spin": [{"atom": "Ir108", "spin": 1.04}, {"atom": "O21", "spin": 0.59, "from_the_added_atom_angstrom": 1.8, "bonds": "Ir at 1.80, Ti at 2.02 Å"}], "other_minima": [{"uncorrected_energy_over_this_in_hse06_ev": 0.03, "unpaired_electrons": 0}], "unpaired_electrons_tried_in_either_method": [0, 2, 4], "starts": {"HSE06": 2, "r²SCAN": 16}, "largest_force_ev_per_angstrom": 0.043, "relaxed_positions_of_atoms_that_moved_over_0.15_angstrom": {"O2": [9.68, 7.09, 10.16], "O4": [2.84, 1.53, 10.52], "O12": [2.9, 7.39, 7.27], "O14": [10.07, 10.47, 5.09], "O16": [4.67, 7.31, 2.32], "O17": [3.12, 8.97, 0.31], "O20": [10.78, 7.43, 7.96], "O21": [1.84, 7.17, 10.03], "O22": [3.07, 9.17, 2.7], "O25": [1.63, 9.76, 9.25], "O31": [1.55, 1.29, 3.85], "O38": [9.48, 9.34, 9.07], "O39": [0.89, 9.43, 6.72], "O40": [0.46, 9.17, 3.01], "O46": [6.0, 7.99, 11.08], "O47": [2.45, 3.38, 5.49], "O48": [3.81, 3.99, 9.34], "O56": [2.25, 8.51, 4.95], "O60": [1.65, 4.77, 8.58], "O70": [7.38, 7.01, 8.81], "Ti74": [3.17, 5.65, 9.93], "Ti77": [3.34, 10.43, 10.12], "Ti81": [1.1, 3.94, 7.14], "Ti87": [0.48, 2.77, 3.8], "Ti89": [1.19, 10.09, 4.8], "Ti96": [3.79, 4.58, 5.05], "Ti100": [4.88, 8.79, 1.08], "Ti101": [8.54, 0.76, 4.27], "Ti102": [2.2, 3.03, 9.77], "Ir108": [0.45, 8.27, 9.7]}}, {"charge": "0", "unpaired_electrons": 1, "carriers": "on or beside the defect", "lowest_of_the_charges_tried_at_fermi_levels": "above 1.85 eV and below 2.23 eV", "formation_energy_in_r2scan_ev": 8.35, "bonds_of_the_added_Ir": "O at 1.93, O at 1.96, O at 1.96, O at 2.02, O at 2.03, O at 2.05 Å", "atoms_with_most_spin": [{"atom": "Ir108", "spin": 0.65}, {"atom": "O25", "spin": 0.13, "from_the_added_atom_angstrom": 1.9, "bonds": "Ti at 1.92, Ir at 1.93, Ti at 2.04 Å"}], "unpaired_electrons_tried_in_either_method": [1, 3, 5], "starts": {"HSE06": 2, "r²SCAN": 14}, "largest_force_ev_per_angstrom": 0.034, "relaxed_positions_of_atoms_that_moved_over_0.15_angstrom": {"O2": [9.68, 7.12, 10.21], "O4": [2.83, 1.53, 10.52], "O12": [2.9, 7.36, 7.28], "O14": [10.09, 10.48, 5.1], "O16": [4.61, 7.36, 2.3], "O17": [3.14, 9.0, 0.38], "O20": [10.77, 7.43, 7.97], "O21": [1.95, 7.14, 10.08], "O22": [2.95, 9.24, 2.81], "O25": [1.61, 9.77, 9.27], "O31": [1.55, 1.28, 3.84], "O38": [9.41, 9.39, 9.09], "O39": [0.89, 9.43, 6.73], "O40": [0.42, 9.14, 3.03], "O47": [2.45, 3.37, 5.46], "O48": [3.81, 3.94, 9.33], "O56": [2.23, 8.47, 5.0], "O60": [1.66, 4.78, 8.59], "O70": [7.39, 6.99, 8.81], "Ti74": [3.05, 5.79, 9.89], "Ti77": [3.33, 10.43, 10.15], "Ti81": [1.08, 3.92, 7.15], "Ti87": [0.49, 2.77, 3.81], "Ti89": [1.2, 10.07, 4.79], "Ti95": [9.09, 6.34, 0.73], "Ir108": [0.42, 8.31, 9.71]}}, {"charge": "−1", "unpaired_electrons": 0, "carriers": "on or beside the defect", "lowest_of_the_charges_tried_at_fermi_levels": "above 2.23 eV and below 3.52 eV", "formation_energy_in_r2scan_ev": 9.94, "correction_included_in_hse06_ev": -0.06, "bonds_of_the_added_Ir": "O at 2.00, O at 2.01, O at 2.01, O at 2.04, O at 2.06, O at 2.07 Å", "unpaired_electrons_tried_in_either_method": [0, 2, 4], "starts": {"HSE06": 2, "r²SCAN": 16}, "largest_force_ev_per_angstrom": 0.04, "relaxed_positions_of_atoms_that_moved_over_0.15_angstrom": {"O2": [9.62, 7.09, 10.2], "O4": [2.86, 1.54, 10.52], "O12": [2.9, 7.33, 7.29], "O14": [10.15, 10.5, 5.08], "O20": [10.75, 7.42, 7.97], "O21": [1.98, 7.15, 10.07], "O22": [2.84, 9.3, 2.91], "O25": [1.68, 9.8, 9.28], "O31": [1.57, 1.28, 3.83], "O38": [9.37, 9.43, 9.1], "O39": [0.9, 9.42, 6.74], "O40": [0.38, 9.11, 3.03], "O44": [0.36, 9.2, 0.43], "O47": [2.47, 3.36, 5.42], "O48": [3.82, 3.93, 9.31], "O56": [2.22, 8.42, 5.04], "O60": [1.66, 4.78, 8.58], "Ti77": [3.31, 10.43, 10.14], "Ti81": [1.08, 3.91, 7.15], "Ti89": [1.25, 10.03, 4.75], "Ti92": [1.49, 0.26, 7.58], "Ti95": [9.08, 6.34, 0.71], "Ir108": [0.39, 8.33, 9.72]}}, {"charge": "−2", "unpaired_electrons": 1, "carriers": "some trapped elsewhere in the film", "lowest_of_the_charges_tried_at_fermi_levels": "above 3.52 eV and below 3.90 eV", "formation_energy_in_r2scan_ev": 13.34, "correction_included_in_hse06_ev": -0.08, "bonds_of_the_added_Ir": "O at 2.00, O at 2.01, O at 2.02, O at 2.04, O at 2.06, O at 2.06 Å", "atoms_with_most_spin": [{"atom": "Ti107", "spin": 0.89, "from_the_added_atom_angstrom": 3.9, "bonds": "O at 1.97, O at 2.05, O at 2.10, O at 2.10, O at 2.14, O at 2.18 Å"}], "other_minima": [{"uncorrected_energy_over_this_in_hse06_ev": 0.28, "unpaired_electrons": 1}, {"uncorrected_energy_over_this_in_hse06_ev": 0.77, "unpaired_electrons": 1, "carriers": "on or beside the defect"}], "unpaired_electrons_tried_in_either_method": [1, 3], "starts": {"HSE06": 4, "r²SCAN": 17}, "largest_force_ev_per_angstrom": 0.012, "relaxed_positions_of_atoms_that_moved_over_0.15_angstrom": {"O2": [9.66, 7.05, 10.24], "O4": [2.86, 1.57, 10.51], "O6": [5.18, 2.12, 7.94], "O12": [2.89, 7.31, 7.3], "O14": [10.12, 10.51, 5.12], "O19": [7.93, 10.11, 11.3], "O20": [10.77, 7.41, 8.0], "O21": [2.02, 7.18, 10.08], "O22": [2.83, 9.31, 2.92], "O25": [1.67, 9.82, 9.29], "O38": [9.34, 9.37, 9.18], "O39": [0.89, 9.42, 6.77], "O40": [0.38, 9.11, 3.05], "O44": [0.35, 9.21, 0.46], "O45": [8.44, 1.77, 6.09], "O48": [3.77, 3.96, 9.28], "O56": [2.23, 8.44, 5.06], "Ti77": [3.31, 10.45, 10.14], "Ti89": [1.22, 10.03, 4.75], "Ti92": [1.46, 0.28, 7.59], "Ti95": [9.07, 6.34, 0.75], "Ir108": [0.4, 8.32, 9.76]}}, {"charge": "−3", "unpaired_electrons": 2, "carriers": "some trapped elsewhere in the film", "lowest_of_the_charges_tried_at_fermi_levels": "above 3.90 eV", "formation_energy_in_r2scan_ev": 16.18, "correction_included_in_hse06_ev": 0.0, "bonds_of_the_added_Ir": "O at 2.01, O at 2.02, O at 2.02, O at 2.04, O at 2.06, O at 2.07 Å", "atoms_with_most_spin": [{"atom": "Ti107", "spin": 0.89, "from_the_added_atom_angstrom": 3.9, "bonds": "O at 1.97, O at 2.05, O at 2.10, O at 2.11, O at 2.15, O at 2.16 Å"}, {"atom": "Ti93", "spin": 0.85, "from_the_added_atom_angstrom": 4.6, "bonds": "O at 1.94, O at 1.97, O at 2.00, O at 2.03, O at 2.10, O at 2.21 Å"}], "other_minima": [{"uncorrected_energy_over_this_in_hse06_ev": 0.18, "unpaired_electrons": 2, "carriers": "some away from the defect"}, {"uncorrected_energy_over_this_in_hse06_ev": 0.91, "unpaired_electrons": 0, "carriers": "on or beside the defect"}], "unpaired_electrons_tried_in_either_method": [0, 2, 4], "starts": {"HSE06": 5, "r²SCAN": 19}, "largest_force_ev_per_angstrom": 0.045, "relaxed_positions_of_atoms_that_moved_over_0.15_angstrom": {"O2": [9.64, 7.05, 10.25], "O4": [2.85, 1.56, 10.51], "O6": [5.2, 2.11, 7.9], "O12": [2.88, 7.31, 7.32], "O14": [10.1, 10.49, 5.16], "O20": [10.76, 7.4, 8.0], "O21": [2.0, 7.16, 10.11], "O22": [2.86, 9.37, 2.96], "O25": [1.67, 9.81, 9.3], "O29": [1.59, 6.94, 1.95], "O31": [1.56, 1.24, 3.82], "O35": [2.22, 4.53, 11.09], "O38": [9.34, 9.37, 9.17], "O39": [0.89, 9.41, 6.77], "O40": [0.38, 9.18, 3.08], "O44": [0.33, 9.21, 0.46], "O45": [8.42, 1.76, 6.11], "O48": [3.79, 3.93, 9.24], "O56": [2.22, 8.43, 5.06], "O60": [1.58, 4.81, 8.62], "Ti77": [3.31, 10.45, 10.15], "Ti86": [1.64, 8.64, 1.73], "Ti89": [1.21, 10.02, 4.77], "Ti92": [1.46, 0.27, 7.6], "Ti95": [9.06, 6.33, 0.76], "Ir108": [0.39, 8.31, 9.76]}}]}